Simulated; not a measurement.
{"material": "amorphous Al₄₅Si₂₅Ge₁₉La₁₁ oxide", "nominal_atomic_percent": {"Al": 16.54, "Ge": 6.99, "La": 4.04, "O": 63.24, "Si": 9.19}, "how_its_cells_were_made": "The learned potential PET-MAD-S 1.6 cooled 6 melts of about 99 atoms (starting temperature 3600 to 4100 K) at 79 to 90 K/ps, with its pressure corrected to DFT's, to 45% of their starting temperature, and then to 300 K in a few ps. VASP, in r²SCAN+rVV10 without spin, then relaxed each glass's atoms and volume at 0 K. Springs kept the hot anions from pairing. So fast a quench leaves more disorder than a real glass has, and the composition may really crystallise or unmix.", "cell": "Number 3 of 6. One cell's values scatter about the glass's.", "atoms_in_the_cell": {"Al": 16, "Ge": 7, "La": 4, "O": 62, "Si": 9}, "structure": {"method": "A learned potential's quench, last relaxed in r²SCAN+rVV10 by our DFT code.", "cubic_cell_side_angstrom": 10.869, "positions_angstrom": {"Al": [[6.1, 7.59, 6.74], [1.4, 3.84, 9.92], [6.12, 6.64, 1.62], [0.62, 1.36, 8.58], [10.54, 0.83, 6.2], [0.76, 9.77, 10.21], [1.3, 10.36, 2.24], [6.13, 8.53, 9.59], [4.78, 2.26, 4.76], [9.08, 5.57, 2.36], [10.78, 3.21, 1.67], [9.09, 8.27, 1.93], [4.7, 3.77, 0.39], [6.56, 9.75, 1.04], [9.35, 0.34, 0.91], [7.39, 7.62, 3.94]], "Ge": [[3.31, 8.84, 0.75], [2.73, 5.8, 0.74], [9.22, 1.88, 3.77], [8.53, 0.75, 8.71], [1.71, 7.33, 6.07], [8.9, 4.6, 5.15], [2.86, 0.71, 6.45]], "La": [[3.84, 5.42, 4.23], [4.12, 9.29, 3.94], [4.44, 0.63, 10.13], [9.2, 8.16, 7.5]], "O": [[5.69, 2.88, 10.13], [10.26, 4.37, 2.79], [2.56, 5.63, 2.39], [2.98, 7.5, 4.84], [3.58, 7.22, 0.21], [7.44, 7.9, 5.68], [2.68, 10.44, 5.21], [4.67, 9.8, 1.3], [3.48, 10.7, 7.89], [6.28, 7.95, 0.41], [5.84, 3.95, 7.85], [10.59, 1.78, 4.77], [7.06, 1.65, 8.3], [4.46, 8.7, 9.08], [8.5, 9.63, 1.06], [5.64, 6.99, 3.35], [8.1, 3.84, 9.34], [9.81, 1.56, 7.7], [2.58, 0.62, 2.48], [8.2, 0.49, 4.04], [2.36, 8.3, 7.42], [0.29, 10.56, 8.82], [10.49, 3.66, 10.79], [0.16, 10.5, 0.86], [0.2, 10.17, 3.51], [9.57, 5.95, 9.88], [8.33, 9.99, 8.28], [3.97, 1.99, 6.26], [4.86, 8.83, 6.5], [6.34, 10.22, 10.17], [0.31, 7.92, 5.13], [5.36, 6.04, 6.32], [3.13, 4.4, 10.57], [7.76, 4.87, 6.45], [1.27, 1.28, 6.9], [2.24, 8.84, 2.14], [0.91, 4.24, 8.29], [6.62, 9.39, 3.22], [5.53, 0.78, 4.15], [5.29, 5.16, 1.22], [10.19, 6.97, 1.41], [1.96, 5.5, 6.07], [0.07, 8.17, 10.06], [1.7, 2.12, 9.68], [6.9, 7.63, 8.32], [9.01, 1.16, 10.31], [5.61, 3.77, 5.15], [6.83, 0.56, 1.76], [9.14, 8.53, 3.68], [3.58, 2.86, 3.6], [9.71, 1.75, 2.04], [10.0, 10.04, 5.9], [4.07, 2.29, 1.12], [1.14, 5.77, 10.73], [10.39, 4.42, 6.01], [2.49, 9.91, 10.5], [8.56, 5.92, 4.07], [7.83, 7.04, 2.16], [0.26, 6.67, 7.33], [8.24, 3.2, 4.31], [1.59, 2.91, 1.7], [8.31, 4.73, 0.98]], "Si": [[6.8, 0.17, 3.32], [6.72, 3.11, 8.91], [3.76, 9.07, 7.68], [6.15, 4.63, 6.43], [9.06, 4.48, 10.46], [0.62, 5.11, 6.99], [10.71, 6.75, 10.72], [2.91, 2.18, 2.27], [10.38, 9.2, 4.55]]}}, "density": {"method": "The volume that VASP's r²SCAN+rVV10 gave after the learned potential's quench.", "known_error": "It was 4% from the measured density (root mean square) in 45 oxide glasses and dense films.", "g_per_cm3": 3.54}, "thermal_conductivity": {"method": "Calculated by the harmonic theory of Allen and Feldman, in r²SCAN+rVV10 without spin, by our plane-wave PAW DFT code. That relaxed the cell's atoms again at its volume, to 0.003 eV/Å, and found its force constants by perturbation theory, at 500 eV and Γ. They were interpolated to 4×4×4 wavevectors, with the long-ranged forces of the Born charges. A mode's diffusivity sums its couplings to the others by the heat flux, and we gave that sum's delta function a Gaussian's standard deviation of 1.4 meV, which is four spacings of the lower half of the modes. The modes have Bose–Einstein statistics, and the structure is frozen at every temperature. Anharmonicity, the long free paths of sound waves, any electrons' heat and a film's interfaces are left out.", "known_error": "It usually reads low, and it failed its check on films. For about 55 bulk oxide glasses at room temperature, it gave a median 0.8 of the measured value, and 0.65 to 1.1 for eight in ten. About a quarter of those were measured as diffusivities, which we multiplied by our own heat capacities. For 19 oxide and nitride films the median was 0.8 too, but that range was 0.5 to 1.6, and it predicted the changes between one laboratory's films no better than assuming none. In–Zn and In–Ga–Zn oxides read 0.45 to 0.75, and no oxide of Hf or Zr could be checked. Other temperatures are nearly unchecked, and the cold values can be much lower still, as Si₃N₄'s was at 100 K.", "at_300_k_w_per_m_k": 0.835, "along_x_y_and_z_at_300_k_w_per_m_k": [0.809, 0.843, 0.853], "by_temperature_w_per_m_k": {"100 K": 0.412, "150 K": 0.578, "200 K": 0.692, "250 K": 0.775, "300 K": 0.835, "400 K": 0.915, "500 K": 0.963, "600 K": 0.993}}, "dielectric_response": {"method": "Perturbation theory in r²SCAN+rVV10 by our DFT code, on a shifted 2×2×2 mesh, with the ions' part from the harmonic modes at Γ. One soft mode can dominate that part in a cell.", "known_error": "These weren't themselves checked against measurements. In 356 oxide cells both constants were a median 2% above those of a method in VASP, whose static constant erred by about 25% against measured oxides. That one was 1.6 to 1.8 times too high for five of nine films with much La or Zr, and only 0.4 to 0.6 of the four highest measured constants, those of Nb₂O₅, SrTa₂O₆, LaLuO₃ and a bismuth borate.", "electronic_dielectric_constant": 2.78, "static_dielectric_constant": 9.49, "mean_born_charges_e": {"Al": 2.74, "Ge": 3.31, "La": 3.93, "O": -1.8, "Si": 3.21}}, "run_times": ["r²SCAN+rVV10 relaxation, perturbation theory with a field and Allen–Feldman sums in our DFT code (98 atoms): 450 s on 16 vCPUs (AMD EPYC)."]}